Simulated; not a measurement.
{"material": "Bi on AlP(001)", "family": "semiconductors under one contact", "design": {"semiconductor": "AlP", "face": "(001)", "contact": "Bi"}, "name": "Bi on AlP(001)", "semiconductor": "AlP", "semiconductor_face": "(001)", "contact": "Bi", "contact_structure": "arsenic type", "contact_space_group": "R-3m", "spin": "none, so any magnetic order is left out", "terminating_element": null, "segregated_element": null, "method": "Periodic cells of alternating semiconductor and contact, each with two interfaces and its own orientation of the contact, which takes the strain. The learned potential PET-MAD chose each cell's endings and arrangement. Our DFT code then relaxed all but the semiconductor's middle in r²SCAN (PAW, 480 eV). A barrier joins r²SCAN's Fermi level to the bulk's HSE06 band edges through the electrostatic potential in that middle, with spin–orbit coupling in the valence edge. It and the interface energy are means of the cell's two interfaces. The interface energy is against the bulk semiconductor and the strained contact, whose strain energy is the learned potential's, at the chemical potentials given, which are in the middle of any range that is left free, and against the pure element for any added atoms. That with no reservoir has each cell at the potentials that favour it least, of those that the two crystals allow. A relaxation has settled once its forces are under 0.12 eV/Å and the next step promises under 0.03 eV, or once they are under 0.35 eV/Å and two steps have gained under 0.03 eV.", "check_against_measurements": {"summary": "The calculated electron barriers were compared with 84 published values, for cleanly laid metals and a few silicides on 16 semiconductors, and their difference between two semiconductors under one contact was 0.42 eV off (root mean square), or 0.38 eV without two partly finished cases. Diamond, SiC, GaN and ZnO were then set aside, as their barriers had been 0.6 to 1.2 eV off in separate checks of changing the contact, and on the other eleven it was 0.30 eV off, against 0.58 eV for predicting none, with barriers that were 0.16 eV too low on average, and nearly 0.4 eV on ZnS, ZnTe and CdTe. The difference between two contacts on one III–V crystal was worse than predicting none, and so was that between two nitrides or other such compounds on Si or Ge. On Ge, counting a later comparison, six of the seven contacts that were calculated under 0.35 eV measure 0.49 to 0.60. The ordered alloys, InAs, GaSb, AlSb, AlP, BP, BAs, BeTe, CdSe, the polar faces of CdS, compound contacts on any of these but Si and Ge, hole barriers, interface energies and the effect of changing the face are unchecked.", "properties": {"electron barrier": {"bar": "missed, with an error in a change of 0.42 eV, against a bar of 0.40 and 1.50 for predicting no change, once two partly finished cases are counted", "least_change_taken_as_resolved": "0.45 eV"}}, "failed": {"a barrier's change between two contacts on one III–V crystal": "an error in a change of 0.22 eV, against a bar of 0.40 and 0.17 for predicting no change", "a barrier's change between two nitrides or other such compounds on Si or Ge": "an error in a change of 0.36 eV, against a bar of 0.40 and 0.26 for predicting no change"}}, "notes": ["every interface is clean and at 0 K; the search lets the outer 3 to 4 Å of each crystal mix, which for a reactive metal can take up most or all of the contact, as that may be only 11 Å thick", "the search is short and can miss the lowest arrangement, and the barriers have no image lowering or band bending", "the k-mesh is shifted to leave out the zone's centre, so states at a band's very edge aren't sampled; a negative barrier means that the Fermi level lies in the band, and its size is rough", "VASP supplied the band edges' small steps from the k-mesh to the true extrema, and the spin–orbit shift"], "caution": "Some of these results are doubtful; see the notes after them.", "electron_barrier_eV": 0.49, "hole_barrier_eV": 1.76, "hse06_band_gap_eV": 2.26, "interface_energy_J_per_m2": 0.99, "interface_energy_with_no_reservoir_J_per_m2": 1.15, "values_are": "means over the cells", "cells_without_a_result": 0, "barrier_standard_error_eV": 0.11, "barrier_standard_error_is": "from the difference between a cell's two interfaces", "chemical_potentials_against_the_elements_eV": {"Al": -0.75, "P": -0.75, "Bi": 0.0}, "cells": [{"contact_face": "(0001)", "contact_strains_percent": [2.5, -1.4], "area_angstrom2": 89.8, "formula": "Al54Bi42P60", "electron_barrier_eV": 0.29, "hole_barrier_eV": 1.96, "interface_energy_J_per_m2": 0.95, "k_mesh": [4, 2, 1], "largest_force_eV_per_angstrom": 0.283, "relaxation_settled": false, "thickest_mixed_layer_angstrom": 0.0, "contact_atoms": 42, "contact_atoms_over_3.6_angstrom_from_the_semiconductors": 30, "structure_from_the_learned_potential": {"lattice_angstrom": [[-7.738, 0.0, 0.0], [-3.869, -11.608, 0.0], [5.321, 4.986, 44.088]], "species": ["Bi", "Bi", "Bi", "Bi", "Bi", "Bi", "Bi", "Bi", "Bi", "Bi", "Bi", "P", "P", "P", "P", "P", "P", "Al", "Al", "Al", "Al", "Al", "Al", "P", "P", "P", "P", "P", "P", "Al", "Al", "Al", "Al", "Al", "Al", "P", "P", "P", "P", "P", "P", "Al", "Al", "Al", "Al", "Al", "Al", "P", "P", "P", "P", "P", "P", "Al", "Al", "Al", "Al", "Al", "Al", "P", "P", "P", "P", "P", "P", "Al", "Al", "Al", "Al", "Al", "Al", "P", "P", "P", "P", "P", "P", "Al", "Al", "Al", "Al", "Al", "Al", "P", "P", "P", "P", "P", "P", "Al", "Al", "Al", "Al", "Al", "Al", "P", "P", "P", "P", "P", "P", "Al", "Al", "Al", "Al", "Al", "Al", "P", "P", "P", "P", "P", "P", "Al", "Al", "Al", "Al", "Al", "Al", "P", "P", "P", "P", "P", "P", "Bi", "Bi", "Bi", "Bi", "Bi", "Bi", "Bi", "Bi", "Bi", "Bi", "Bi", "Bi", "Bi", "Bi", "Bi", "Bi", "Bi", "Bi", "Bi", "Bi", "Bi", "Bi", "Bi", "Bi", "Bi", "Bi", "Bi", "Bi", "Bi", "Bi", "Bi"], "cartesian_positions_angstrom": [[-3.849, -8.044, -17.871], [-3.841, -3.438, -17.882], [-7.721, -5.736, -17.859], [-7.716, -10.404, -17.829], [-7.713, -1.07, -17.827], [-2.33, -5.796, -14.848], [-5.46, -5.798, -14.809], [-5.433, -9.684, -14.798], [-10.05, -9.694, -14.807], [-2.304, -1.902, -14.802], [-5.423, -1.914, -14.802], [-9.723, -7.732, -13.008], [-1.984, -3.868, -13.003], [-5.754, -7.739, -12.98], [-5.753, -3.856, -12.98], [-1.933, 0.007, -12.956], [-5.802, 0.004, -12.96], [-7.744, -7.736, -11.67], [-7.742, -3.871, -11.668], [-7.737, -11.548, -11.596], [-7.735, -0.057, -11.597], [-3.862, -7.742, -11.569], [-3.862, -3.861, -11.566], [-7.74, -5.804, -10.318], [-3.866, -1.901, -10.271], [-3.866, -9.703, -10.273], [-7.74, -9.627, -10.265], [-7.74, -1.977, -10.265], [-3.865, -5.803, -10.244], [-5.815, -5.802, -8.882], [-9.66, -5.802, -8.877], [-5.8, -1.939, -8.875], [-5.799, -9.667, -8.875], [-9.676, -9.669, -8.871], [-1.937, -1.936, -8.87], [-5.804, -11.605, -7.532], [-5.804, -7.734, -7.532], [-5.803, -0.002, -7.533], [-9.671, -7.735, -7.529], [-5.805, -3.872, -7.531], [-1.933, -3.871, -7.528], [-7.737, -7.739, -6.144], [-7.737, -3.868, -6.144], [-3.869, -7.735, -6.146], [-3.869, -3.872, -6.145], [-3.869, -0.0, -6.146], [0.001, 0.002, -6.146], [-7.738, -5.804, -4.788], [-7.738, -1.935, -4.788], [-3.869, -5.804, -4.788], [-3.869, -1.935, -4.788], [-7.738, -9.673, -4.788], [-3.869, -9.673, -4.788], [-5.804, -9.673, -3.42], [-5.804, -5.804, -3.42], [-9.673, -9.673, -3.42], [-1.935, -5.804, -3.42], [-1.935, -1.935, -3.42], [-5.804, -1.935, -3.42], [-5.804, -7.738, -2.052], [-5.804, -3.869, -2.052], [-9.673, -7.738, -2.052], [-1.935, -3.869, -2.052], [-1.935, 0.0, -2.052], [-5.804, 0.0, -2.052], [-3.869, -11.608, -0.684], [-3.869, -7.738, -0.684], [-7.738, -11.608, -0.684], [-7.738, -7.738, -0.684], [-7.738, -3.869, -0.684], [-3.869, -3.869, -0.684], [-3.869, -9.673, 0.684], [-3.869, -5.804, 0.684], [-7.738, -9.673, 0.684], [-7.738, -5.804, 0.684], [-7.738, -1.935, 0.684], [-3.869, -1.935, 0.684], [-5.804, -1.935, 2.052], [-9.673, -9.673, 2.052], [-1.935, -1.935, 2.052], [-5.804, -9.673, 2.052], [-5.804, -5.804, 2.052], [-1.935, -5.804, 2.052], [-9.673, -11.608, 3.42], [-9.673, -7.738, 3.42], [-5.804, -11.608, 3.42], [-5.804, -7.738, 3.42], [-5.804, -3.869, 3.42], [-1.935, -3.869, 3.42], [-3.869, -3.869, 4.788], [-7.738, -11.608, 4.788], [-7.738, -3.869, 4.788], [-3.869, -11.608, 4.788], [-3.869, -7.738, 4.788], [-7.738, -7.738, 4.788], [-3.87, -1.936, 6.171], [-7.739, -9.674, 6.168], [-7.739, -1.934, 6.171], [-3.869, -9.673, 6.175], [-3.869, -5.805, 6.175], [-7.74, -5.804, 6.168], [-5.808, -5.786, 7.518], [-5.808, -9.693, 7.518], [-1.936, -1.917, 7.518], [-9.669, -5.825, 7.52], [-5.804, -1.953, 7.519], [-9.669, -9.654, 7.52], [-5.813, -7.74, 8.868], [-1.931, -3.871, 8.87], [-5.8, 0.0, 8.871], [-1.939, -0.001, 8.953], [-5.808, -3.871, 8.953], [-9.664, -7.74, 8.96], [-3.92, -7.741, 10.24], [-11.559, -11.6, 10.246], [-3.821, -3.88, 10.246], [-7.787, -3.861, 10.26], [-3.917, -0.01, 10.261], [-7.685, -7.74, 10.272], [-3.886, -5.813, 11.606], [-3.888, -9.668, 11.608], [-7.726, -1.92, 11.621], [-3.859, -1.952, 11.622], [-7.744, -5.794, 11.644], [-7.74, -9.683, 11.646], [-9.705, -6.17, 13.439], [-9.703, -9.3, 13.438], [-1.91, -1.574, 13.444], [-5.779, -2.293, 13.447], [-5.808, -5.423, 13.455], [-5.807, -10.052, 13.459], [-3.924, -7.696, 16.459], [-7.782, -0.724, 16.481], [-3.918, -3.064, 16.494], [-7.789, -5.352, 16.523], [-7.79, -10.05, 16.53], [-9.072, -7.693, 18.088], [-5.168, -5.384, 18.092], [-1.303, -3.02, 18.089], [-5.18, -0.762, 18.099], [-5.161, -10.009, 18.085], [-2.522, -5.406, 20.558], [-6.403, -3.07, 20.56], [-2.527, -0.742, 20.551], [-10.268, -10.027, 20.565], [-6.39, -7.706, 20.56], [-7.652, -10.031, 22.15], [-3.79, -7.7, 22.162], [-7.659, -5.395, 22.158], [-3.781, -3.062, 22.144], [-7.662, -0.741, 22.156], [-8.857, -7.697, 24.639], [-4.992, -5.413, 24.64], [-1.16, -3.079, 24.636], [-4.985, -0.76, 24.605], [-5.027, -10.036, 24.636]]}, "structure_relaxed_in_r2scan": {"lattice_angstrom": [[-7.738, 0.0, 0.0], [-3.869, -11.608, 0.0], [5.579, 4.344, 43.956]], "species": ["Bi", "Bi", "Bi", "Bi", "Bi", "Bi", "Bi", "Bi", "Bi", "Bi", "Bi", "P", "P", "P", "P", "P", "P", "Al", "Al", "Al", "Al", "Al", "Al", "P", "P", "P", "P", "P", "P", "Al", "Al", "Al", "Al", "Al", "Al", "P", "P", "P", "P", "P", "P", "Al", "Al", "Al", "Al", "Al", "Al", "P", "P", "P", "P", "P", "P", "Al", "Al", "Al", "Al", "Al", "Al", "P", "P", "P", "P", "P", "P", "Al", "Al", "Al", "Al", "Al", "Al", "P", "P", "P", "P", "P", "P", "Al", "Al", "Al", "Al", "Al", "Al", "P", "P", "P", "P", "P", "P", "Al", "Al", "Al", "Al", "Al", "Al", "P", "P", "P", "P", "P", "P", "Al", "Al", "Al", "Al", "Al", "Al", "P", "P", "P", "P", "P", "P", "Al", "Al", "Al", "Al", "Al", "Al", "P", "P", "P", "P", "P", "P", "Bi", "Bi", "Bi", "Bi", "Bi", "Bi", "Bi", "Bi", "Bi", "Bi", "Bi", "Bi", "Bi", "Bi", "Bi", "Bi", "Bi", "Bi", "Bi", "Bi", "Bi", "Bi", "Bi", "Bi", "Bi", "Bi", "Bi", "Bi", "Bi", "Bi", "Bi"], "cartesian_positions_angstrom": [[-4.058, -7.546, -17.819], [-4.106, -2.859, -18.017], [-7.949, -5.074, -17.848], [-7.931, -9.88, -17.845], [-7.952, -0.54, -17.835], [-2.527, -5.402, -15.183], [-5.579, -5.794, -14.77], [-5.456, -9.697, -14.729], [-10.015, -9.537, -14.707], [-2.41, -2.15, -15.008], [-5.499, -1.949, -14.794], [-9.705, -7.52, -13.078], [-1.988, -3.897, -13.021], [-5.744, -7.748, -12.98], [-5.783, -3.87, -12.977], [-1.887, -0.105, -13.056], [-5.785, 0.05, -13.01], [-7.795, -7.752, -11.708], [-7.78, -3.889, -11.66], [-7.675, -11.54, -11.678], [-7.742, -0.027, -11.648], [-3.789, -7.731, -11.623], [-3.852, -3.87, -11.592], [-7.726, -5.828, -10.309], [-3.862, -1.887, -10.303], [-3.841, -9.688, -10.288], [-7.716, -9.648, -10.285], [-7.723, -1.955, -10.286], [-3.87, -5.805, -10.238], [-5.811, -5.815, -8.892], [-9.655, -5.806, -8.9], [-5.789, -1.931, -8.905], [-5.78, -9.669, -8.912], [-9.653, -9.667, -8.906], [-1.928, -1.931, -8.912], [-5.794, -11.605, -7.542], [-5.796, -7.747, -7.527], [-5.796, 0.003, -7.538], [-9.663, -7.739, -7.532], [-5.799, -3.868, -7.537], [-1.927, -3.864, -7.541], [-7.733, -7.74, -6.155], [-7.734, -3.868, -6.159], [-3.861, -7.737, -6.157], [-3.864, -3.871, -6.161], [-3.861, -0.001, -6.161], [0.007, 0.001, -6.16], [-7.738, -5.804, -4.788], [-7.738, -1.935, -4.788], [-3.869, -5.804, -4.788], [-3.869, -1.935, -4.788], [-7.738, -9.673, -4.788], [-3.869, -9.673, -4.788], [-5.804, -9.673, -3.42], [-5.804, -5.804, -3.42], [-9.673, -9.673, -3.42], [-1.935, -5.804, -3.42], [-1.935, -1.935, -3.42], [-5.804, -1.935, -3.42], [-5.804, -7.738, -2.052], [-5.804, -3.869, -2.052], [-9.673, -7.738, -2.052], [-1.935, -3.869, -2.052], [-1.935, 0.0, -2.052], [-5.804, 0.0, -2.052], [-3.869, -11.608, -0.684], [-3.869, -7.738, -0.684], [-7.738, -11.608, -0.684], [-7.738, -7.738, -0.684], [-7.738, -3.869, -0.684], [-3.869, -3.869, -0.684], [-3.869, -9.673, 0.684], [-3.869, -5.804, 0.684], [-7.738, -9.673, 0.684], [-7.738, -5.804, 0.684], [-7.738, -1.935, 0.684], [-3.869, -1.935, 0.684], [-5.804, -1.935, 2.052], [-9.673, -9.673, 2.052], [-1.935, -1.935, 2.052], [-5.804, -9.673, 2.052], [-5.804, -5.804, 2.052], [-1.935, -5.804, 2.052], [-9.673, -11.608, 3.42], [-9.673, -7.738, 3.42], [-5.804, -11.608, 3.42], [-5.804, -7.738, 3.42], [-5.804, -3.869, 3.42], [-1.935, -3.869, 3.42], [-3.869, -3.869, 4.788], [-7.738, -11.608, 4.788], [-7.738, -3.869, 4.788], [-3.869, -11.608, 4.788], [-3.869, -7.738, 4.788], [-7.738, -7.738, 4.788], [-3.881, -1.933, 6.143], [-7.754, -9.669, 6.162], [-7.749, -1.929, 6.146], [-3.875, -9.667, 6.175], [-3.877, -5.814, 6.173], [-7.754, -5.81, 6.162], [-5.824, -5.819, 7.53], [-5.824, -9.664, 7.529], [-1.948, -1.921, 7.495], [-9.679, -5.819, 7.548], [-5.816, -1.933, 7.497], [-9.678, -9.659, 7.551], [-5.836, -7.738, 8.932], [-1.935, -3.852, 8.858], [-5.807, -0.013, 8.878], [-1.956, -0.003, 8.88], [-5.826, -3.861, 8.867], [-9.673, -7.737, 8.98], [-3.91, -7.735, 10.313], [-11.624, -11.589, 10.224], [-3.881, -3.874, 10.196], [-7.753, -3.865, 10.237], [-3.879, 0.017, 10.264], [-7.732, -7.746, 10.382], [-3.944, -5.744, 11.587], [-3.939, -9.708, 11.607], [-7.777, -1.924, 11.581], [-3.893, -1.954, 11.582], [-7.751, -5.732, 11.692], [-7.758, -9.726, 11.704], [-9.763, -5.505, 13.409], [-9.769, -9.97, 13.425], [-1.983, -2.025, 13.38], [-5.85, -1.956, 13.372], [-5.832, -5.294, 13.481], [-5.826, -10.123, 13.47], [-3.934, -7.731, 16.163], [-7.807, -0.717, 16.396], [-3.95, -3.052, 16.442], [-7.798, -5.29, 16.416], [-7.779, -10.104, 16.4], [-9.074, -7.707, 17.825], [-5.149, -5.467, 17.921], [-1.328, -2.986, 18.021], [-5.225, -0.75, 18.036], [-5.139, -9.927, 17.942], [-2.523, -5.438, 20.425], [-6.37, -3.123, 20.418], [-2.528, -0.777, 20.442], [-10.3, -10.035, 20.442], [-6.452, -7.735, 20.42], [-7.678, -10.036, 22.02], [-3.826, -7.693, 22.014], [-7.666, -5.402, 22.04], [-3.74, -3.09, 22.021], [-7.63, -0.78, 22.008], [-8.813, -7.771, 24.428], [-4.979, -5.544, 24.532], [-1.151, -3.14, 24.595], [-4.986, -0.917, 24.502], [-5.043, -10.097, 24.414]]}}, {"contact_face": "(11-20)", "contact_strains_percent": [-1.4, -6.5], "area_angstrom2": 89.8, "formula": "Al54Bi36P54", "electron_barrier_eV": 0.56, "hole_barrier_eV": 1.7, "interface_energy_J_per_m2": 0.98, "rough_electron_barriers_at_the_semiconductors_upper_and_lower_faces_from_the_field_in_its_middle_eV": [0.72, 0.4], "k_mesh": [4, 2, 1], "largest_force_eV_per_angstrom": 0.152, "relaxation_settled": true, "thickest_mixed_layer_angstrom": 0.0, "contact_atoms": 36, "contact_atoms_over_3.6_angstrom_from_the_semiconductors": 24, "structure_from_the_learned_potential": {"lattice_angstrom": [[7.738, 0.0, 0.0], [0.0, 11.608, 0.0], [1.965, 4.054, 40.638]], "species": ["Bi", "Bi", "Bi", "Bi", "Bi", "Bi", "Bi", "Bi", "Bi", "Bi", "Bi", "Bi", "P", "P", "P", "P", "P", "P", "Al", "Al", "Al", "Al", "Al", "Al", "P", "P", "P", "P", "P", "P", "Al", "Al", "Al", "Al", "Al", "Al", "P", "P", "P", "P", "P", "P", "Al", "Al", "Al", "Al", "Al", "Al", "P", "P", "P", "P", "P", "P", "Al", "Al", "Al", "Al", "Al", "Al", "P", "P", "P", "P", "P", "P", "Al", "Al", "Al", "Al", "Al", "Al", "P", "P", "P", "P", "P", "P", "Al", "Al", "Al", "Al", "Al", "Al", "P", "P", "P", "P", "P", "P", "Al", "Al", "Al", "Al", "Al", "Al", "P", "P", "P", "P", "P", "P", "Al", "Al", "Al", "Al", "Al", "Al", "P", "P", "P", "P", "P", "P", "Al", "Al", "Al", "Al", "Al", "Al", "Bi", "Bi", "Bi", "Bi", "Bi", "Bi", "Bi", "Bi", "Bi", "Bi", "Bi", "Bi", "Bi", "Bi", "Bi", "Bi", "Bi", "Bi", "Bi", "Bi", "Bi", "Bi", "Bi", "Bi"], "cartesian_positions_angstrom": [[7.25, 3.603, -15.62], [4.558, 5.713, -15.187], [4.666, -0.252, -15.628], [7.092, 9.571, -15.199], [1.949, 1.824, -15.077], [2.087, 7.499, -15.578], [7.311, 11.616, -12.101], [4.159, 11.622, -12.054], [7.403, 3.87, -12.038], [4.267, 3.873, -12.081], [7.393, 7.75, -12.101], [4.258, 7.738, -12.108], [3.918, 1.952, -10.219], [7.683, 9.688, -10.272], [7.69, 5.82, -10.224], [3.93, 5.812, -10.267], [7.685, 1.919, -10.231], [3.923, 9.663, -10.24], [1.933, 1.934, -8.916], [1.939, 5.801, -8.929], [1.936, 9.673, -8.934], [5.804, 1.935, -8.81], [5.804, 9.675, -8.826], [5.808, 5.807, -8.82], [1.938, 3.872, -7.564], [1.936, 7.739, -7.573], [1.932, -0.006, -7.566], [5.802, 3.874, -7.492], [5.809, -0.003, -7.493], [5.803, 7.742, -7.496], [3.859, -0.001, -6.137], [3.858, 3.87, -6.134], [3.858, 7.741, -6.137], [0.013, -0.001, -6.134], [0.012, 3.872, -6.136], [0.013, 7.739, -6.138], [3.869, 1.935, -4.788], [3.869, 5.804, -4.788], [3.869, 9.673, -4.788], [0.0, 1.935, -4.788], [0.0, 5.804, -4.788], [0.0, 9.673, -4.788], [5.804, 9.673, -3.42], [5.804, 1.935, -3.42], [5.804, 5.804, -3.42], [1.935, 9.673, -3.42], [1.935, 1.935, -3.42], [1.935, 5.804, -3.42], [5.804, 11.608, -2.052], [5.804, 3.869, -2.052], [5.804, 7.738, -2.052], [1.935, 11.608, -2.052], [1.935, 3.869, -2.052], [1.935, 7.738, -2.052], [0.0, 7.738, -0.684], [0.0, 0.0, -0.684], [0.0, 3.869, -0.684], [3.869, 7.738, -0.684], [3.869, 0.0, -0.684], [3.869, 3.869, -0.684], [0.0, 9.673, 0.684], [0.0, 1.935, 0.684], [0.0, 5.804, 0.684], [3.869, 9.673, 0.684], [3.869, 1.935, 0.684], [3.869, 5.804, 0.684], [1.935, 5.804, 2.052], [1.935, 9.673, 2.052], [1.935, 1.935, 2.052], [5.804, 5.804, 2.052], [5.804, 9.673, 2.052], [5.804, 1.935, 2.052], [1.935, 7.738, 3.42], [1.935, 11.608, 3.42], [1.935, 3.869, 3.42], [5.804, 7.738, 3.42], [5.804, 11.608, 3.42], [5.804, 3.869, 3.42], [3.869, 3.869, 4.788], [3.869, 7.738, 4.788], [3.869, 0.0, 4.788], [7.738, 3.869, 4.788], [7.738, 7.738, 4.788], [7.738, 0.0, 4.788], [3.869, 5.804, 6.175], [3.87, 9.673, 6.174], [3.869, 1.934, 6.174], [7.739, 5.803, 6.148], [7.739, 9.673, 6.147], [7.739, 1.934, 6.147], [5.822, 9.673, 7.526], [5.822, 5.805, 7.527], [1.918, 9.676, 7.526], [1.918, 1.935, 7.526], [1.918, 5.8, 7.528], [5.821, 1.931, 7.526], [5.842, 11.605, 8.903], [5.844, 3.868, 8.897], [1.9, 3.865, 8.906], [1.897, 7.739, 8.896], [1.898, 11.61, 8.903], [5.84, 7.74, 8.903], [3.877, 3.865, 10.193], [3.87, 11.609, 10.195], [3.865, 7.742, 10.189], [7.736, 3.864, 10.338], [7.74, 11.607, 10.341], [7.742, 7.742, 10.335], [3.894, 1.933, 11.548], [3.869, 5.805, 11.534], [3.849, 9.673, 11.543], [7.734, 1.932, 11.765], [-0.0, 5.804, 11.753], [7.746, 9.672, 11.763], [2.047, 1.939, 12.992], [5.701, 5.815, 13.008], [5.696, 9.677, 12.988], [2.035, 9.678, 13.053], [5.709, 1.909, 13.059], [2.037, 5.797, 13.008], [5.375, 7.753, 15.023], [5.41, 3.894, 15.039], [2.342, 0.04, 15.043], [2.347, 3.855, 15.025], [2.316, 7.707, 15.049], [5.411, 11.548, 15.06], [5.387, 7.679, 18.732], [0.222, -0.056, 18.677], [5.174, 1.998, 18.267], [0.047, 5.866, 18.192], [2.8, 3.828, 18.751], [2.632, 9.703, 18.284], [3.941, 5.89, 20.779], [6.536, 9.781, 20.717], [1.324, 2.001, 20.71], [4.05, -0.074, 20.315], [6.64, 3.84, 20.244], [1.457, 7.632, 20.275], [0.039, 5.86, 23.012], [2.655, 9.748, 23.032], [5.18, 1.973, 23.029], [0.198, -0.06, 23.375], [2.81, 3.871, 23.457], [5.314, 7.631, 23.466]]}, "structure_relaxed_in_r2scan": {"lattice_angstrom": [[7.738, 0.0, 0.0], [0.0, 11.608, 0.0], [1.811, 3.986, 40.525]], "species": ["Bi", "Bi", "Bi", "Bi", "Bi", "Bi", "Bi", "Bi", "Bi", "Bi", "Bi", "Bi", "P", "P", "P", "P", "P", "P", "Al", "Al", "Al", "Al", "Al", "Al", "P", "P", "P", "P", "P", "P", "Al", "Al", "Al", "Al", "Al", "Al", "P", "P", "P", "P", "P", "P", "Al", "Al", "Al", "Al", "Al", "Al", "P", "P", "P", "P", "P", "P", "Al", "Al", "Al", "Al", "Al", "Al", "P", "P", "P", "P", "P", "P", "Al", "Al", "Al", "Al", "Al", "Al", "P", "P", "P", "P", "P", "P", "Al", "Al", "Al", "Al", "Al", "Al", "P", "P", "P", "P", "P", "P", "Al", "Al", "Al", "Al", "Al", "Al", "P", "P", "P", "P", "P", "P", "Al", "Al", "Al", "Al", "Al", "Al", "P", "P", "P", "P", "P", "P", "Al", "Al", "Al", "Al", "Al", "Al", "Bi", "Bi", "Bi", "Bi", "Bi", "Bi", "Bi", "Bi", "Bi", "Bi", "Bi", "Bi", "Bi", "Bi", "Bi", "Bi", "Bi", "Bi", "Bi", "Bi", "Bi", "Bi", "Bi", "Bi"], "cartesian_positions_angstrom": [[7.466, 3.586, -15.744], [4.754, 5.731, -15.037], [4.835, -0.289, -15.714], [7.305, 9.644, -15.017], [2.151, 1.88, -14.902], [2.279, 7.445, -15.653], [6.921, 12.112, -12.628], [3.948, 11.648, -12.068], [7.266, 3.797, -12.154], [4.161, 3.858, -12.068], [7.484, 7.835, -11.917], [4.281, 7.787, -11.99], [3.846, 1.949, -10.226], [7.742, 9.875, -10.32], [7.702, 5.789, -10.247], [3.935, 5.816, -10.256], [7.622, 1.872, -10.356], [3.955, 9.712, -10.192], [1.835, 1.916, -8.965], [1.915, 5.819, -8.935], [1.892, 9.644, -8.954], [5.793, 1.922, -8.874], [5.923, 9.691, -8.871], [5.844, 5.82, -8.832], [1.916, 3.86, -7.584], [1.959, 7.734, -7.546], [1.928, -0.009, -7.574], [5.784, 3.861, -7.514], [5.805, 0.008, -7.496], [5.818, 7.758, -7.499], [3.852, -0.001, -6.163], [3.842, 3.865, -6.162], [3.878, 7.743, -6.152], [0.013, 0.003, -6.157], [-0.003, 3.87, -6.161], [0.023, 7.736, -6.156], [3.869, 1.935, -4.788], [3.869, 5.804, -4.788], [3.869, 9.673, -4.788], [0.0, 1.935, -4.788], [0.0, 5.804, -4.788], [0.0, 9.673, -4.788], [5.804, 9.673, -3.42], [5.804, 1.935, -3.42], [5.804, 5.804, -3.42], [1.935, 9.673, -3.42], [1.935, 1.935, -3.42], [1.935, 5.804, -3.42], [5.804, 11.608, -2.052], [5.804, 3.869, -2.052], [5.804, 7.738, -2.052], [1.935, 11.608, -2.052], [1.935, 3.869, -2.052], [1.935, 7.738, -2.052], [0.0, 7.738, -0.684], [0.0, 0.0, -0.684], [0.0, 3.869, -0.684], [3.869, 7.738, -0.684], [3.869, 0.0, -0.684], [3.869, 3.869, -0.684], [0.0, 9.673, 0.684], [0.0, 1.935, 0.684], [0.0, 5.804, 0.684], [3.869, 9.673, 0.684], [3.869, 1.935, 0.684], [3.869, 5.804, 0.684], [1.935, 5.804, 2.052], [1.935, 9.673, 2.052], [1.935, 1.935, 2.052], [5.804, 5.804, 2.052], [5.804, 9.673, 2.052], [5.804, 1.935, 2.052], [1.935, 7.738, 3.42], [1.935, 11.608, 3.42], [1.935, 3.869, 3.42], [5.804, 7.738, 3.42], [5.804, 11.608, 3.42], [5.804, 3.869, 3.42], [3.869, 3.869, 4.788], [3.869, 7.738, 4.788], [3.869, 0.0, 4.788], [7.738, 3.869, 4.788], [7.738, 7.738, 4.788], [7.738, 0.0, 4.788], [3.87, 5.804, 6.171], [3.87, 9.674, 6.172], [3.869, 1.934, 6.171], [7.739, 5.804, 6.145], [7.738, 9.674, 6.147], [7.739, 1.934, 6.146], [5.82, 9.675, 7.538], [5.821, 5.808, 7.534], [1.918, 9.68, 7.535], [1.918, 1.934, 7.536], [1.918, 5.802, 7.533], [5.82, 1.93, 7.534], [5.842, 11.607, 8.913], [5.843, 3.87, 8.896], [1.898, 3.868, 8.907], [1.896, 7.74, 8.896], [1.898, 11.612, 8.912], [5.842, 7.741, 8.909], [3.876, 3.866, 10.2], [3.87, 11.61, 10.216], [3.862, 7.744, 10.201], [7.733, 3.866, 10.347], [7.739, 11.61, 10.362], [7.746, 7.745, 10.349], [3.89, 1.942, 11.554], [3.865, 5.804, 11.536], [3.854, 9.671, 11.55], [7.726, 1.942, 11.771], [-0.0, 5.804, 11.751], [7.755, 9.671, 11.771], [2.039, 1.96, 12.996], [5.701, 5.847, 12.999], [5.703, 9.653, 12.995], [2.043, 9.675, 13.064], [5.701, 1.941, 13.068], [2.033, 5.766, 13.009], [5.372, 7.748, 15.034], [5.375, 3.934, 15.036], [2.374, 0.054, 15.027], [2.352, 3.86, 15.043], [2.347, 7.687, 15.032], [5.399, 11.56, 15.025], [5.446, 7.693, 18.821], [0.254, -0.027, 18.747], [5.094, 1.972, 18.072], [0.001, 5.833, 17.954], [2.809, 3.85, 18.874], [2.568, 9.672, 18.089], [3.954, 5.96, 20.847], [6.562, 9.842, 20.788], [1.29, 2.054, 20.802], [4.04, -0.137, 20.093], [6.618, 3.801, 20.002], [1.44, 7.557, 20.042], [0.075, 5.756, 22.814], [2.704, 9.675, 22.811], [5.177, 1.858, 22.838], [0.314, -0.127, 23.492], [2.908, 3.796, 23.549], [5.428, 7.562, 23.552]]}}, {"contact_face": "(10-11)", "contact_strains_percent": [-0.3, -4.5], "area_angstrom2": 74.9, "formula": "Al44Bi31P45", "electron_barrier_eV": 0.63, "hole_barrier_eV": 1.62, "interface_energy_J_per_m2": 1.04, "rough_electron_barriers_at_the_semiconductors_upper_and_lower_faces_from_the_field_in_its_middle_eV": [0.91, 0.35], "k_mesh": [4, 4, 1], "largest_force_eV_per_angstrom": 0.084, "relaxation_settled": true, "thickest_mixed_layer_angstrom": 0.0, "contact_atoms": 31, "contact_atoms_over_3.6_angstrom_from_the_semiconductors": 20, "structure_from_the_learned_potential": {"lattice_angstrom": [[3.869, 7.738, 0.0], [-7.738, 3.869, 0.0], [3.677, 1.214, 40.346]], "species": ["Bi", "Bi", "Bi", "Bi", "Bi", "Bi", "Bi", "Bi", "Al", "Al", "Al", "P", "P", "P", "P", "P", "Al", "Al", "Al", "Al", "Al", "P", "P", "P", "P", "P", "Al", "Al", "Al", "Al", "Al", "P", "P", "P", "P", "P", "Al", "Al", "Al", "Al", "Al", "P", "P", "P", "P", "P", "Al", "Al", "Al", "Al", "Al", "P", "P", "P", "P", "P", "Al", "Al", "Al", "Al", "Al", "P", "P", "P", "P", "P", "Al", "Al", "Al", "Al", "Al", "P", "P", "P", "P", "P", "Al", "Al", "Al", "Al", "Al", "P", "P", "P", "P", "P", "Al", "Al", "Al", "Al", "Al", "P", "P", "P", "P", "P", "Al", "Bi", "Bi", "Bi", "Bi", "Bi", "Bi", "Bi", "Bi", "Bi", "Bi", "Bi", "Bi", "Bi", "Bi", "Bi", "Bi", "Bi", "Bi", "Bi", "Bi", "Bi", "Bi", "Bi"], "cartesian_positions_angstrom": [[-4.848, 5.503, -15.225], [2.259, 5.837, -15.046], [-0.411, 4.478, -14.251], [-1.314, 7.897, -13.871], [1.844, 8.562, -13.74], [-5.965, 3.244, -13.486], [-4.372, 7.709, -12.081], [-3.412, 3.778, -11.931], [-0.27, 0.044, -11.648], [0.531, 3.858, -11.683], [0.143, 7.738, -11.565], [0.001, 1.971, -10.316], [-3.952, 9.713, -10.291], [0.042, 5.756, -10.315], [0.016, 9.612, -10.155], [-3.896, 5.8, -10.239], [-1.995, 9.683, -8.904], [-1.906, 5.823, -8.927], [-1.89, 1.954, -8.847], [-5.845, 5.764, -8.883], [1.91, 5.803, -8.852], [-1.935, 7.746, -7.555], [-1.927, 3.905, -7.534], [-5.803, 7.715, -7.532], [-5.821, 3.852, -7.518], [1.946, 7.745, -7.51], [-0.003, 7.745, -6.15], [-3.866, 3.87, -6.151], [-3.868, 7.733, -6.152], [-0.004, -0.003, -6.128], [0.005, 3.872, -6.144], [0.0, 9.673, -4.788], [-3.869, 5.804, -4.788], [-3.869, 9.673, -4.788], [0.0, 1.935, -4.788], [0.0, 5.804, -4.788], [1.935, 5.804, -3.42], [-1.935, 1.935, -3.42], [-1.935, 5.804, -3.42], [-1.935, 9.673, -3.42], [-5.804, 5.804, -3.42], [1.935, 7.738, -2.052], [-1.935, 3.869, -2.052], [-1.935, 7.738, -2.052], [-5.804, 3.869, -2.052], [1.935, 3.869, -2.052], [-3.869, 7.738, -0.684], [0.0, 0.0, -0.684], [0.0, 3.869, -0.684], [0.0, 7.738, -0.684], [-3.869, 3.869, -0.684], [-3.869, 9.673, 0.684], [0.0, 1.935, 0.684], [0.0, 5.804, 0.684], [-3.869, 1.935, 0.684], [-3.869, 5.804, 0.684], [-1.935, 5.804, 2.052], [-1.935, 9.673, 2.052], [-5.804, 5.804, 2.052], [1.935, 5.804, 2.052], [-1.935, 1.935, 2.052], [-1.935, 7.738, 3.42], [-5.804, 3.869, 3.42], [1.935, 3.869, 3.42], [1.935, 7.738, 3.42], [-1.935, 3.869, 3.42], [0.0, 3.869, 4.788], [0.0, 7.738, 4.788], [-3.869, 3.869, 4.788], [-3.869, 7.738, 4.788], [0.0, 0.0, 4.788], [0.001, 5.805, 6.157], [-3.866, 1.931, 6.153], [-3.885, 5.805, 6.158], [-3.87, 9.675, 6.168], [0.008, 1.932, 6.171], [-1.944, 5.814, 7.501], [-1.936, 1.914, 7.52], [-1.923, 9.675, 7.522], [1.93, 5.811, 7.534], [-5.801, 5.8, 7.554], [-1.974, 3.873, 8.857], [-1.931, 7.734, 8.882], [1.942, 7.739, 8.928], [-5.805, 7.75, 8.918], [-5.786, 3.85, 8.933], [-0.062, 3.853, 10.198], [3.885, 7.661, 10.302], [-0.016, 7.757, 10.268], [-3.843, 7.823, 10.274], [-3.837, 3.822, 10.299], [0.079, 1.95, 11.575], [-0.024, 5.761, 11.592], [-3.681, 9.662, 11.722], [-0.058, 9.644, 11.688], [-3.928, 5.84, 11.612], [-5.818, 6.412, 12.94], [-1.883, 1.396, 13.249], [2.009, 5.395, 13.299], [-1.988, 6.236, 13.346], [-1.508, 10.99, 13.822], [-2.552, 3.772, 15.078], [-6.588, 5.802, 15.542], [-2.344, 8.847, 15.812], [0.031, 4.528, 17.678], [0.138, 8.996, 17.604], [-4.133, 5.967, 17.285], [-3.979, 10.86, 17.422], [-0.93, 2.315, 19.56], [-1.179, 6.864, 19.302], [-5.26, 3.676, 19.079], [-4.986, 8.427, 19.078], [-2.624, 4.021, 21.473], [-2.567, 9.155, 21.671], [-6.121, 5.962, 21.343], [1.129, 6.786, 21.294], [0.207, 9.275, 23.004], [-3.851, 7.379, 23.875], [-3.722, 11.659, 23.015], [-0.045, 4.608, 23.096]]}, "structure_relaxed_in_r2scan": {"lattice_angstrom": [[3.869, 7.738, 0.0], [-7.738, 3.869, 0.0], [3.557, 1.14, 40.333]], "species": ["Bi", "Bi", "Bi", "Bi", "Bi", "Bi", "Bi", "Bi", "Al", "Al", "Al", "P", "P", "P", "P", "P", "Al", "Al", "Al", "Al", "Al", "P", "P", "P", "P", "P", "Al", "Al", "Al", "Al", "Al", "P", "P", "P", "P", "P", "Al", "Al", "Al", "Al", "Al", "P", "P", "P", "P", "P", "Al", "Al", "Al", "Al", "Al", "P", "P", "P", "P", "P", "Al", "Al", "Al", "Al", "Al", "P", "P", "P", "P", "P", "Al", "Al", "Al", "Al", "Al", "P", "P", "P", "P", "P", "Al", "Al", "Al", "Al", "Al", "P", "P", "P", "P", "P", "Al", "Al", "Al", "Al", "Al", "P", "P", "P", "P", "P", "Al", "Bi", "Bi", "Bi", "Bi", "Bi", "Bi", "Bi", "Bi", "Bi", "Bi", "Bi", "Bi", "Bi", "Bi", "Bi", "Bi", "Bi", "Bi", "Bi", "Bi", "Bi", "Bi", "Bi"], "cartesian_positions_angstrom": [[-4.808, 5.579, -15.187], [2.217, 5.805, -14.991], [-0.504, 4.522, -14.219], [-1.327, 7.664, -13.833], [1.841, 8.555, -13.704], [-5.953, 3.258, -13.578], [-4.381, 7.71, -12.077], [-3.433, 3.752, -11.963], [-0.174, 0.073, -11.69], [0.478, 3.88, -11.668], [0.121, 7.715, -11.553], [-0.003, 1.978, -10.311], [-3.94, 9.738, -10.315], [0.056, 5.76, -10.269], [0.014, 9.6, -10.163], [-3.908, 5.782, -10.262], [-1.996, 9.683, -8.929], [-1.92, 5.822, -8.944], [-1.894, 1.95, -8.865], [-5.84, 5.768, -8.902], [1.939, 5.805, -8.861], [-1.943, 7.745, -7.556], [-1.932, 3.902, -7.537], [-5.797, 7.715, -7.531], [-5.821, 3.852, -7.525], [1.948, 7.747, -7.508], [-0.006, 7.744, -6.163], [-3.87, 3.87, -6.162], [-3.868, 7.732, -6.159], [0.0, -0.002, -6.14], [0.005, 3.872, -6.158], [0.0, 9.673, -4.788], [-3.869, 5.804, -4.788], [-3.869, 9.673, -4.788], [0.0, 1.935, -4.788], [0.0, 5.804, -4.788], [1.935, 5.804, -3.42], [-1.935, 1.935, -3.42], [-1.935, 5.804, -3.42], [-1.935, 9.673, -3.42], [-5.804, 5.804, -3.42], [1.935, 7.738, -2.052], [-1.935, 3.869, -2.052], [-1.935, 7.738, -2.052], [-5.804, 3.869, -2.052], [1.935, 3.869, -2.052], [-3.869, 7.738, -0.684], [0.0, 0.0, -0.684], [0.0, 3.869, -0.684], [0.0, 7.738, -0.684], [-3.869, 3.869, -0.684], [-3.869, 9.673, 0.684], [0.0, 1.935, 0.684], [0.0, 5.804, 0.684], [-3.869, 1.935, 0.684], [-3.869, 5.804, 0.684], [-1.935, 5.804, 2.052], [-1.935, 9.673, 2.052], [-5.804, 5.804, 2.052], [1.935, 5.804, 2.052], [-1.935, 1.935, 2.052], [-1.935, 7.738, 3.42], [-5.804, 3.869, 3.42], [1.935, 3.869, 3.42], [1.935, 7.738, 3.42], [-1.935, 3.869, 3.42], [0.0, 3.869, 4.788], [0.0, 7.738, 4.788], [-3.869, 3.869, 4.788], [-3.869, 7.738, 4.788], [0.0, 0.0, 4.788], [0.006, 5.805, 6.153], [-3.863, 1.932, 6.148], [-3.881, 5.805, 6.148], [-3.865, 9.676, 6.157], [0.007, 1.934, 6.163], [-1.943, 5.813, 7.506], [-1.934, 1.92, 7.531], [-1.922, 9.682, 7.53], [1.938, 5.814, 7.538], [-5.798, 5.808, 7.552], [-1.975, 3.878, 8.863], [-1.928, 7.735, 8.87], [1.958, 7.741, 8.921], [-5.801, 7.755, 8.911], [-5.775, 3.867, 8.919], [-0.054, 3.862, 10.207], [3.904, 7.682, 10.306], [-0.005, 7.768, 10.258], [-3.84, 7.838, 10.274], [-3.844, 3.824, 10.32], [0.083, 1.963, 11.578], [-0.014, 5.781, 11.565], [-3.635, 9.683, 11.704], [-0.081, 9.632, 11.678], [-3.937, 5.862, 11.604], [-5.817, 6.453, 12.938], [-1.899, 1.397, 13.228], [2.023, 5.414, 13.244], [-1.976, 6.273, 13.308], [-1.496, 11.03, 13.861], [-2.506, 3.79, 15.042], [-6.598, 5.789, 15.517], [-2.373, 8.835, 15.792], [0.033, 4.497, 17.714], [0.096, 9.03, 17.603], [-4.169, 5.935, 17.291], [-4.021, 10.82, 17.43], [-0.904, 2.268, 19.609], [-1.194, 6.861, 19.281], [-5.32, 3.628, 19.08], [-4.994, 8.408, 19.104], [-2.596, 3.998, 21.498], [-2.525, 9.155, 21.705], [-6.118, 5.964, 21.414], [1.095, 6.8, 21.274], [0.236, 9.278, 23.058], [-3.894, 7.381, 23.833], [-3.767, 11.628, 23.006], [-0.005, 4.579, 23.122]]}}], "notes_on_the_results": {"notes": ["in cell 1 the two interfaces together are rich in the semiconductor's anions, as the search could choose among a face's endings and add atoms; a real contact with fewer to draw on could have another barrier", "the relaxation of cell 1 stopped before it had settled, so those values aren't a fully relaxed interface's", "the search could add or remove atoms at the chemical potentials given, as if from a reservoir, and the interface energy includes what that gained; had the two crystals been their only source, with pure elements left over, the same cells would give 1.15 J/m², or less if those elements reacted in turn"]}, "run_times": ["structure search with the learned potential PET-MAD, 3 runs (120 to 156 atoms): 306 to 705 s each on 16 vCPUs (Intel Xeon).", "r²SCAN relaxation in our DFT code, 3 runs (120 to 156 atoms): 77 to 648 s each on 16 vCPUs (AMD EPYC).", "r²SCAN single point in our DFT code (156 atoms): 373 s on 16 vCPUs (AMD EPYC).", "r²SCAN single point in our DFT code, 2 runs (120 to 144 atoms): 114 to 234 s each on 16 vCPUs (AMD EPYC)."]}